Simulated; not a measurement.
{"formula": "ReSi", "space_group": "P2_13", "property": "relaxed structure and ground state", "method": {"name": "PBEsol", "program": "dft", "in_general": "The crystal is relaxed with density functional theory in a plane-wave PAW code, using PBEsol, a GGA functional, with spin. DFT starts from a learned potential's guess (PET-MAD or PET-OMat) where that lies near the starting structure, and from the starting structure too where the guess goes far. A few collinear magnetic orders are tried wherever a moment survives, and the relaxation keeps the starting symmetry unless such an order lowers it. All this is at 0 K, for perfectly ordered crystals, without zero-point energy, spin–orbit coupling, a Hubbard U or long-range dispersion forces."}, "structure": {"cell": {"a": 4.758}, "sites": [["Re", "4a", 0.1147, 0.1147, 0.1147], ["Si", "4a", 0.4052, 0.4052, 0.4052]], "relaxed_in": "PBEsol", "starting_structure": "a measured one from the Crystallography Open Database", "before_relaxation": {"space_group": "P2_13", "cell": {"a": 4.775}, "sites": [["Re", "4a", 0.11, 0.11, 0.11], ["Si", "4a", 0.41, 0.41, 0.41]]}}, "values": {"volume_Å3_per_atom": 13.46, "density_g_per_cm3": 13.21, "formation_energy_eV_per_atom": -0.357, "band_gap_eV": 0.0, "magnetic_order": "none"}, "measured": ["Measured at an unlisted temperature: a = 4.775 Å (McNees and Searcy, Journal of the American Chemical Society 77, 5290, 1955; COD 4124670). The relaxed volume is 1.1% smaller. In the measured cell, the relaxed fractional coordinates put every atom within 0.04 Å of its measured place."], "notes_on_the_results": {"notes": ["Relaxed ReSi: space group P2_13, 8 atoms in the primitive cell, 13.46 Å³ per atom, 13.21 g/cm³", "Neighbours: Re has 7 Si (1 at 2.39, 3 at 2.49 and 3 at 2.67 Å) and 6 Re at 2.92 Å. Si has 7 Re (1 at 2.39, 3 at 2.49 and 3 at 2.67 Å). The shortest Si–Si distance is 2.94 Å.", "Formation energy: −0.357 eV per atom, from hcp Re (space group P6_3/mmc) and Si (space group Fd-3m).", "Magnetism: no moments. No lower state came from starting with parallel or opposed spins.", "Band gap (PBEsol): none, so it is a metal. The density of states at the Fermi level, averaged over about 0.1 eV, is 0.65 per eV per atom."]}, "run_times": {"this_calculation": ["PBEsol single point, 7 runs (8 atoms): from 4 s (432 k-points, light settings) to 11 s (432 k-points, spin-polarised, light settings) on 4 vCPUs (AMD EPYC), summing to 44 s.", "PBEsol single point, 4 runs (16 atoms, spin-polarised, light settings): from 5 s (6×6×6 k-mesh) to 12 s (216 k-points) on 16 vCPUs, summing to 34 s.", "PBEsol relaxation (8 atoms, 432 k-points, 5 steps): 7 s on 4 vCPUs (AMD EPYC).", "PBEsol single point with band energies (8 atoms, 432 k-points, bands at 121 k-points): 8 s on 4 vCPUs (AMD EPYC).", "Together these used 13 vCPU-minutes."]}}